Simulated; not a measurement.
{"series": "Guests put into the same voids of amorphous TiSi, in which only the guest changes", "guest": "Zn", "host": "amorphous TiSi", "what": "One extra Zn atom, put in turn into each cell's roomiest void and the roomiest that lies 4.5 Å or more from that, and the lowest way that was found out of the place in which it comes to rest. That can be the site of a host atom, which it has pushed away. These are single hops, often uphill or with neighbours moving too, and not a path across the film.", "method": "Plane-wave PAW DFT in our DFT code, in neutral cells at the host's own lattice, with a Gaussian smearing of 0.1 eV and no vibrational terms. r²SCAN relaxed the atoms to about 0.025 eV/Å, and ran climbing-image elastic bands to 0.06, at the one k-point (¼, ¼, ¼) and without the program's default test that a top has only one unstable direction. Its energies are single points with a search for lower electronic states, on a shifted 2×2×2 mesh, with a smooth cutoff centred on 510 eV, and are extrapolated to no smearing. PBEsol and RPBE have the same structures, scaled to the host's volume in that functional, with no relaxation or search of their own, so a very low barrier can come out negative. They start from r²SCAN's state, or for a foreign guest from V to Ni afresh, with a moment on it.", "search": "The learned potential PET-MAD-S 1.6 let the guest fall, up to six times, to any lower state that it found within 2 Å or behind a barrier under 0.3 eV. It then pulled it in up to 16 directions until it rested in a well 2 Å or more away, and relaxed up to six of those paths. r²SCAN ran up to four of the lowest. From r²SCAN's start, another learned potential then made bands to up to 32 points around the guest, and r²SCAN ran up to three of the lowest. Where r²SCAN met a lower start, both searches proposed again from there, for up to six rounds in all. r²SCAN's lowest band from the last start that moves the guest 1.8 Å or more is given, with any that ends in a well preferred.", "definitions": "The solution energy is the cell's with the guest, less the host's and that of an atom of the guest's element. Where the host relaxed to a lower state once the guest was taken out, that state is the reference (host_settled_by_eV). The barrier is the path's top over its start, and the top over the element is the sum of those two. Any settling of the glass along the path counts in its top and end. An element's reference is its crystal, relaxed in each functional: hexagonal close-packed Zn. A rate is (kT/h) exp(−barrier/kT), with that prefactor assumed, for a guest that is already at the start. It ignores the hop back, and so is no rate of diffusion. Neighbours lie within 0.45 Å of the sum of the two covalent radii. Charges and volumes are Bader's, and are null where the program warned of unstable basins at or beside the guest, and for Be, whose charges proved erratic. Moments are Hirshfeld's, and in a host that is otherwise no magnet a small one on the cell alone may be an artefact. atoms_near lists those within 3.6 Å of the guest, by their x, y and z from it in Å. band is at the one k-point, and gives each image's distance of the guest from its start in Å, and its energy in eV. Of the other bands, an unfinished one was usually stopped as too high, so its top is no saddle, and one to no well ends under 0.05 eV below its top. band's_warnings are the program's own codes. estimated_change_at_a_relaxed_volume_eV comes from the pressures and the bulk modulus, and isn't included in any value.", "lab_check": "This missed its check. It rests on three loose measurements of Cu's activation energy, with a mark of 25% on average. The last probably includes the energy of solution, and our mean top over the element is 58% under it. We found no value that we could use for amorphous Ta–N, Ta–Si–N, Ti–Si–N, W–N or a carbide. In 32 scored cases in metallic glasses the same barrier was on average 53% off, and too low in all. So these single hops' barriers and rates shouldn't be taken for those of long-range diffusion. No solution energy was checked.", "known_errors": "Sites differ, so in nitrides and carbides a case's mean solution energy has a standard error of about 0.24 eV (34% of its typical size), and its mean barrier one of 0.23 eV (18%). In other hosts those are 0.16 eV (26%) and 0.18 eV (16%). A missed path leaves a barrier too high, and a missed site leaves a solution energy too high and usually its barrier too low. A settling of the glass that no run exposed counts as binding, and leaves a solution energy too low. The later rounds of the search lowered the first round's top by over 0.1 eV in 161 of 791 voids. In 5% of hops the motion across the top is chiefly the host's, so the barrier of the guest's own step may differ. In 15 cases, a search twice as hard from another seed moved 90 solution energies by a mean of 0.24 eV (31% of their mean size): 22 down and 14 up by over 0.1 eV, and at worst by 2.0. It moved 88 barriers by a mean of 0.29 eV (22% of their mean size): 22 down and 24 up by over 0.1 eV, and at worst by 2.5. It moved those 15 cases' mean barriers by a mean of 0.16 eV (12% of their mean size). Going from the one k-point to the mesh moved 1309 barriers of voids and vacancies by a mean of 0.05 eV (5% of their mean size), and a 3×3×3 mesh then moved 16 voids' barriers by a mean of 0.02 eV (1% of their mean size). VASP's r²SCAN, on the same structures, differed from 23 barriers by a mean of 0.005 eV (0.5% of their mean size). The test of a top's order left 13 voids' barriers unchanged, 12 of them in metallic glasses. Three more, in trial cells of nitrides, gave no comparison, as the repeat found a lower start. No larger cell was tried.", "the_host": {"cells": "3 periodic cells with no surface, chosen from four or five for a low energy and no strong Bragg peak, though so small a cell can be partly ordered or demixed. Learned potentials quenched them from the melt (NEP89, under 1 GPa, at about 2, 10 and 30 K/ps). The learned PET-MAD-S 1.6 annealed each briefly and kept whichever of 450 or more local disturbances, swaps of unlike atoms among them, lowered it, and r²SCAN relaxed it to about zero stress. Such a glass can still settle further, and a deposited film can be more porous, less pure or crystalline.", "atoms_in_a_cell": {"Si": 54, "Ti": 54}, "in_r²SCAN_without_spin": {"density_g_cm3": 4.21, "one_cell's_rough_bulk_modulus_GPa": 140, "states_at_the_Fermi_level_per_eV_and_atom": 0.58, "mean_Bader_charges_e": {"Si": -1.16, "Ti": 1.16}}}, "over_the_voids": {"solution_energy_eV": {"count": 6, "mean": {"r²SCAN": 0.55, "PBEsol": 0.55, "RPBE": 0.61}, "r²SCAN's_range": [0.1, 1.15], "r²SCAN's_standard_error": 0.15, "methods'_agreement_beyond_0.05_eV": {"on_each_member's_sign": {"agree": 6, "disagree": 0}, "on_each_pair's_order": {"agree": 14, "disagree": 0, "too_close_to_tell": 1}}}, "barrier_eV": {"count": 6, "mean": {"r²SCAN": 0.96, "PBEsol": 0.96, "RPBE": 0.88}, "r²SCAN's_range": [0.4, 1.78], "r²SCAN's_standard_error": 0.23, "methods'_agreement_beyond_0.05_eV": {"on_each_member's_sign": {"agree": 6, "disagree": 0}, "on_each_pair's_order": {"agree": 13, "disagree": 0, "too_close_to_tell": 2}}}, "top_over_the_element_eV": {"count": 6, "mean": {"r²SCAN": 1.51, "PBEsol": 1.51, "RPBE": 1.49}, "r²SCAN's_range": [1.06, 2.41], "r²SCAN's_standard_error": 0.21, "methods'_agreement_beyond_0.05_eV": {"on_each_member's_sign": {"agree": 6, "disagree": 0}, "on_each_pair's_order": {"agree": 13, "disagree": 0, "too_close_to_tell": 2}}}}, "voids": [{"cell": 1, "solution_energy_eV": {"r²SCAN": 0.54, "PBEsol": 0.56, "RPBE": 0.6}, "barrier_eV": {"r²SCAN": 0.51, "PBEsol": 0.47, "RPBE": 0.48}, "top_over_the_element_eV": {"r²SCAN": 1.06, "PBEsol": 1.02, "RPBE": 1.08}, "end_over_start_eV": {"r²SCAN": 0.04, "PBEsol": 0.05, "RPBE": 0.04}, "log10_of_the_hop's_rate_per_s": {"100 °C": {"r²SCAN": 5.9, "PBEsol": 6.6, "RPBE": 6.4, "spread": 0.7}, "400 °C": {"r²SCAN": 9.3, "PBEsol": 9.7, "RPBE": 9.5, "spread": 0.4}}, "host_settled_by_eV": {"r²SCAN": 0.14}, "in_r²SCAN": {"start's_distance_from_the_void_Å": 1.3, "at_the_start": {"neighbours": {"Si": {"count": 4, "shortest_Å": 2.33, "mean_Å": 2.46}, "Ti": {"count": 6, "shortest_Å": 2.6, "mean_Å": 2.88}}, "charge_e": -0.39, "volume_Å³": 14.4, "moment_μB": 0.0, "cell's_moment_μB": 0.6, "atoms_near": "Si 1.79 1.47 0.21; Si -1.47 1.15 -1.50; Si 0.12 -0.98 -2.24; Ti -0.45 -1.75 1.86; Ti -2.03 1.08 1.23; Si 0.58 -2.59 -0.42; Ti 0.27 0.89 2.68; Ti 0.99 1.59 -2.33; Ti -0.26 3.01 -0.02; Si 2.78 -0.55 1.07; Si -2.74 -1.40 0.38; Ti 2.64 -1.00 -1.51"}, "host_atoms_displaced_over_1_Å_at_the_start": {"Si": 3}, "rise_in_the_cell's_pressure_on_insertion_GPa": 1.35, "estimated_change_at_a_relaxed_volume_eV": {"solution_energy": -0.09, "barrier": 0.0}, "at_the_top": {"neighbours": {"Si": {"count": 5, "shortest_Å": 2.33, "mean_Å": 2.45}, "Ti": {"count": 3, "shortest_Å": 2.54, "mean_Å": 2.65}}, "charge_e": -0.3, "volume_Å³": 13.5, "moment_μB": 0.0, "atoms_near": "Si 1.08 -0.42 -2.02; Si -0.61 1.97 -1.12; Si -2.09 -0.72 0.88; Si 1.49 -1.97 -0.11; Ti 0.47 -1.09 2.25; Ti -1.11 1.77 1.56; Si 2.00 1.75 0.45; Ti -0.69 -2.30 -1.45; Si -2.52 -0.40 -1.59; Ti 1.81 2.31 -2.03"}, "moving_most_across_the_top": "the guest", "at_the_end": {"neighbours": {"Si": {"count": 4, "shortest_Å": 2.37, "mean_Å": 2.51}, "Ti": {"count": 5, "shortest_Å": 2.67, "mean_Å": 2.89}}, "charge_e": -0.18, "volume_Å³": 14.5, "moment_μB": 0.0}, "jump_Å": 3.37, "neighbours_left_behind": 8, "other_atoms_that_moved_over_1_Å": ["Si 1.7", "Si 1.7"], "band": [[0.0, 0.0], [0.5, 0.29], [1.1, 0.58], [1.4, 0.51], [1.8, 0.28], [1.9, 0.21], [2.0, 0.27], [2.3, 0.37], [2.6, 0.4], [3.0, 0.27], [3.4, 0.13]], "other_bands'_tops_eV": ["0.58", "1.86", "2.74 (unfinished)"], "moved_with_spin": false, "rise_in_the_cell's_pressure_from_start_to_top_GPa": -0.04}}, {"cell": 1, "solution_energy_eV": {"r²SCAN": 0.66, "PBEsol": 0.8, "RPBE": 0.73}, "barrier_eV": {"r²SCAN": 0.4, "PBEsol": 0.32, "RPBE": 0.37}, "top_over_the_element_eV": {"r²SCAN": 1.06, "PBEsol": 1.12, "RPBE": 1.1}, "end_over_start_eV": {"r²SCAN": -0.15, "PBEsol": 0.04, "RPBE": -0.17}, "log10_of_the_hop's_rate_per_s": {"100 °C": {"r²SCAN": 7.5, "PBEsol": 8.5, "RPBE": 8.0, "spread": 1.0}, "400 °C": {"r²SCAN": 10.2, "PBEsol": 10.7, "RPBE": 10.4, "spread": 0.5}}, "in_r²SCAN": {"start's_distance_from_the_void_Å": 0.7, "at_the_start": {"neighbours": {"Si": {"count": 5, "shortest_Å": 2.33, "mean_Å": 2.52}, "Ti": {"count": 6, "shortest_Å": 2.56, "mean_Å": 2.93}}, "charge_e": -0.24, "volume_Å³": 13.7, "moment_μB": 0.0, "atoms_near": "Si -1.95 1.25 -0.32; Si 0.76 -0.02 -2.32; Si 1.92 1.61 -0.37; Ti -0.37 -2.53 -0.16; Si -0.83 -1.09 2.23; Si -0.51 2.18 1.43; Ti 1.50 0.72 2.18; Ti 2.49 -1.10 -0.79; Si 1.66 -1.72 1.58; Ti -0.03 2.50 -1.71; Ti -1.84 0.04 -2.56; Ti -2.95 -1.36 0.39; Si -0.64 -2.22 -2.67"}, "host_atoms_displaced_over_1_Å_at_the_start": {"Si": 1}, "rise_in_the_cell's_pressure_on_insertion_GPa": 1.66, "estimated_change_at_a_relaxed_volume_eV": {"solution_energy": -0.1, "barrier": 0.02}, "at_the_top": {"neighbours": {"Si": {"count": 4, "shortest_Å": 2.3, "mean_Å": 2.37}, "Ti": {"count": 5, "shortest_Å": 2.66, "mean_Å": 2.85}}, "charge_e": -0.35, "volume_Å³": 14.2, "moment_μB": 0.0, "atoms_near": "Si -1.31 1.20 -1.46; Si -0.82 -1.56 1.52; Si 0.17 2.35 0.34; Si 1.65 -1.70 0.69; Ti 2.23 0.76 1.23; Ti 0.07 -2.29 -1.36; Ti -2.47 -1.32 -0.61; Ti -0.34 1.00 2.67; Si 2.39 1.63 -1.28; Ti -2.51 1.88 0.67; Si 1.22 0.04 -3.06; Ti 2.97 -1.05 -1.54"}, "moving_most_across_the_top": "the guest", "at_the_end": {"neighbours": {"Si": {"count": 4, "shortest_Å": 2.42, "mean_Å": 2.54}, "Ti": {"count": 6, "shortest_Å": 2.59, "mean_Å": 2.87}}, "charge_e": -0.28, "volume_Å³": 15.3, "moment_μB": 0.0}, "jump_Å": 2.04, "neighbours_left_behind": 5, "other_atoms_that_moved_over_1_Å": ["Si 1.8"], "band": [[0.0, 0.0], [0.1, 0.06], [0.5, 0.25], [1.1, 0.4], [1.6, 0.33], [1.8, 0.12], [1.9, 0.0], [2.0, -0.13], [2.0, -0.21]], "other_bands'_tops_eV": ["0.40", "0.40", "0.78", "0.78", "0.75 (unfinished)"], "moved_with_spin": false, "rise_in_the_cell's_pressure_from_start_to_top_GPa": -0.14}}, {"cell": 2, "solution_energy_eV": {"r²SCAN": 0.2, "PBEsol": 0.23, "RPBE": 0.33}, "barrier_eV": {"r²SCAN": 1.29, "PBEsol": 1.36, "RPBE": 1.18}, "top_over_the_element_eV": {"r²SCAN": 1.49, "PBEsol": 1.58, "RPBE": 1.51}, "end_over_start_eV": {"r²SCAN": 0.84, "PBEsol": 0.84, "RPBE": 0.8}, "log10_of_the_hop's_rate_per_s": {"100 °C": {"r²SCAN": -4.5, "PBEsol": -5.4, "RPBE": -3.0, "spread": 2.4}, "400 °C": {"r²SCAN": 3.5, "PBEsol": 3.0, "RPBE": 4.3, "spread": 1.3}}, "in_r²SCAN": {"start's_distance_from_the_void_Å": 0.4, "at_the_start": {"neighbours": {"Si": {"count": 4, "shortest_Å": 2.31, "mean_Å": 2.36}, "Ti": {"count": 6, "shortest_Å": 2.61, "mean_Å": 2.9}}, "charge_e": -0.31, "volume_Å³": 13.9, "moment_μB": 0.0, "atoms_near": "Si 1.82 -0.55 1.30; Si -1.70 -1.49 0.54; Si 0.89 -0.80 -2.08; Si -1.38 1.88 -0.61; Ti 0.38 1.99 1.64; Ti -1.72 -0.68 -1.85; Ti -2.50 0.70 1.45; Ti -0.17 -1.44 2.60; Ti 0.71 1.84 -2.36; Ti 0.25 -3.05 -0.86; Si 2.70 -1.78 -0.52; Si 2.14 2.47 -0.43; Ti 3.21 0.47 -1.43"}, "host_atoms_displaced_over_1_Å_at_the_start": {}, "rise_in_the_cell's_pressure_on_insertion_GPa": 1.03, "estimated_change_at_a_relaxed_volume_eV": {"solution_energy": -0.04, "barrier": -0.05}, "at_the_top": {"neighbours": {"Si": {"count": 4, "shortest_Å": 2.37, "mean_Å": 2.51}, "Ti": {"count": 5, "shortest_Å": 2.57, "mean_Å": 2.87}}, "charge_e": -0.2, "volume_Å³": 14.8, "moment_μB": 0.0, "atoms_near": "Si -1.35 -1.89 0.49; Si -1.28 1.59 -1.28; Si 2.12 -0.90 0.99; Ti 0.97 1.32 1.98; Si 1.20 -1.45 -1.99; Ti -1.36 -1.44 -1.93; Si 2.32 1.62 -0.32; Ti 0.95 1.18 -2.48; Ti -2.21 -0.04 2.08; Ti 0.42 -1.97 2.35; Ti 0.44 3.30 -0.48"}, "moving_most_across_the_top": "the guest", "at_the_end": {"neighbours": {"Si": {"count": 3, "shortest_Å": 2.34, "mean_Å": 2.44}, "Ti": {"count": 6, "shortest_Å": 2.55, "mean_Å": 2.77}}, "charge_e": -0.46, "volume_Å³": 14.9, "moment_μB": 0.0}, "jump_Å": 2.79, "neighbours_left_behind": 5, "other_atoms_that_moved_over_1_Å": ["Si 1.0", "Ti 1.0", "Ti 1.0"], "band": [[0.0, 0.0], [0.1, 0.27], [0.3, 0.89], [0.8, 1.33], [1.7, 1.16], [2.0, 1.02], [1.9, 1.19], [2.0, 1.04], [2.2, 1.16], [2.6, 1.12], [2.8, 0.88]], "other_bands'_tops_eV": ["1.38", "2.30", "1.53 (unfinished)", "1.96 (unfinished)"], "moved_with_spin": false, "rise_in_the_cell's_pressure_from_start_to_top_GPa": 0.49}}, {"cell": 2, "took_the_site_of_a_host_atom": "Si", "solution_energy_eV": {"r²SCAN": 0.62, "PBEsol": 0.65, "RPBE": 0.7}, "barrier_eV": {"r²SCAN": 1.78, "PBEsol": 1.8, "RPBE": 1.62}, "top_over_the_element_eV": {"r²SCAN": 2.41, "PBEsol": 2.44, "RPBE": 2.32}, "end_over_start_eV": {"r²SCAN": 0.49, "PBEsol": 0.48, "RPBE": 0.45}, "log10_of_the_hop's_rate_per_s": {"100 °C": {"r²SCAN": -11.2, "PBEsol": -11.4, "RPBE": -9.0, "spread": 2.4}, "400 °C": {"r²SCAN": -0.2, "PBEsol": -0.3, "RPBE": 1.0, "spread": 1.3}}, "in_r²SCAN": {"start's_distance_from_the_void_Å": 2.0, "at_the_start": {"neighbours": {"Si": {"count": 4, "shortest_Å": 2.27, "mean_Å": 2.43}, "Ti": {"count": 7, "shortest_Å": 2.64, "mean_Å": 2.92}}, "charge_e": -0.54, "volume_Å³": 15.5, "moment_μB": 0.0, "atoms_near": "Si -1.31 -1.41 1.19; Si 1.43 0.70 -1.79; Si -1.06 -0.05 -2.24; Si 1.52 0.25 2.07; Ti 1.65 2.04 0.29; Ti 2.50 -1.16 0.10; Ti -0.83 2.41 -1.11; Ti -2.86 0.43 -0.23; Ti -0.96 1.20 2.52; Ti 1.02 -1.65 -2.54; Ti 0.08 -3.20 -0.47"}, "host_atoms_displaced_over_1_Å_at_the_start": {"Si": 2}, "rise_in_the_cell's_pressure_on_insertion_GPa": 1.23, "estimated_change_at_a_relaxed_volume_eV": {"solution_energy": -0.05, "barrier": -0.06}, "at_the_top": {"neighbours": {"Si": {"count": 2, "shortest_Å": 2.23, "mean_Å": 2.33}, "Ti": {"count": 6, "shortest_Å": 2.45, "mean_Å": 2.89}}, "charge_e": -0.55, "volume_Å³": 17.6, "moment_μB": 0.0, "atoms_near": "Si -0.10 -1.42 -1.72; Si 2.22 0.36 0.94; Ti -0.23 1.68 1.77; Ti 0.94 -1.29 2.22; Ti -2.21 0.37 -1.69; Ti -2.04 -1.29 1.81; Ti 2.71 -1.19 -1.08; Ti 2.28 2.00 -0.94; Si -2.84 1.10 0.97; Ti -0.17 2.44 -2.39; Si 0.43 3.49 0.03; Si 1.91 0.68 -2.94"}, "moving_most_across_the_top": "the guest", "at_the_end": {"neighbours": {"Si": {"count": 1, "shortest_Å": 2.29, "mean_Å": 2.29}, "Ti": {"count": 7, "shortest_Å": 2.55, "mean_Å": 2.77}}, "charge_e": -0.9, "volume_Å³": 18.1, "moment_μB": 0.0}, "jump_Å": 2.21, "neighbours_left_behind": 7, "other_atoms_that_moved_over_1_Å": ["Si 2.3"], "band": [[0.0, 0.0], [0.5, 0.24], [0.8, 0.69], [1.1, 1.7], [1.5, 1.91], [1.9, 1.76], [2.1, 1.51], [2.2, 0.89], [2.2, 0.53]], "other_bands'_tops_eV": ["1.97", "2.41", "2.18 (unfinished)", "2.18 (unfinished)", "2.41 (unfinished)"], "moved_with_spin": false, "rise_in_the_cell's_pressure_from_start_to_top_GPa": 0.56}}, {"cell": 3, "solution_energy_eV": {"r²SCAN": 0.1, "PBEsol": 0.11, "RPBE": 0.18}, "barrier_eV": {"r²SCAN": 1.26, "PBEsol": 1.21, "RPBE": 1.1}, "top_over_the_element_eV": {"r²SCAN": 1.36, "PBEsol": 1.32, "RPBE": 1.28}, "end_over_start_eV": {"r²SCAN": 0.74, "PBEsol": 0.69, "RPBE": 0.59}, "log10_of_the_hop's_rate_per_s": {"100 °C": {"r²SCAN": -4.1, "PBEsol": -3.4, "RPBE": -2.0, "spread": 2.1}, "400 °C": {"r²SCAN": 3.7, "PBEsol": 4.1, "RPBE": 4.9, "spread": 1.2}}, "in_r²SCAN": {"start's_distance_from_the_void_Å": 0.7, "at_the_start": {"neighbours": {"Si": {"count": 4, "shortest_Å": 2.36, "mean_Å": 2.47}, "Ti": {"count": 8, "shortest_Å": 2.57, "mean_Å": 2.89}}, "charge_e": -0.49, "volume_Å³": 14.6, "moment_μB": 0.0, "atoms_near": "Si 1.09 1.28 -1.66; Si -2.17 0.76 -0.60; Si 0.72 -1.72 -1.63; Ti -0.61 -0.38 2.47; Si 1.91 0.00 1.85; Ti 1.22 2.21 0.94; Ti -1.95 -1.88 -0.50; Ti 1.12 -2.36 0.98; Ti 2.73 -0.33 -0.60; Ti -1.51 2.11 1.68; Ti -1.30 -0.13 -2.85; Ti -1.04 2.66 -1.58"}, "host_atoms_displaced_over_1_Å_at_the_start": {"Si": 1}, "rise_in_the_cell's_pressure_on_insertion_GPa": 1.25, "estimated_change_at_a_relaxed_volume_eV": {"solution_energy": -0.06, "barrier": -0.05}, "at_the_top": {"neighbours": {"Si": {"count": 4, "shortest_Å": 2.37, "mean_Å": 2.53}, "Ti": {"count": 6, "shortest_Å": 2.6, "mean_Å": 2.78}}, "charge_e": -0.52, "volume_Å³": 15.9, "moment_μB": 0.0, "atoms_near": "Si 1.61 -1.65 0.51; Si 0.76 2.34 -0.25; Ti -1.66 1.29 -1.54; Si -1.54 1.81 1.10; Si -0.60 -2.47 0.74; Ti -2.41 -0.59 0.98; Ti -0.98 -1.79 -1.83; Ti 2.54 0.79 0.82; Ti 0.51 -1.02 2.64; Ti 1.52 0.51 -2.55; Si 1.52 -2.29 -2.15"}, "moving_most_across_the_top": "Si, 2.4 Å from the guest", "at_the_end": {"neighbours": {"Si": {"count": 3, "shortest_Å": 2.54, "mean_Å": 2.63}, "Ti": {"count": 6, "shortest_Å": 2.73, "mean_Å": 2.82}}, "charge_e": -0.38, "volume_Å³": 16.4, "moment_μB": 0.0}, "jump_Å": 2.32, "neighbours_left_behind": 6, "other_atoms_that_moved_over_1_Å": ["Si 2.8", "Si 1.2"], "band": [[0.0, 0.0], [0.3, 0.24], [0.6, 0.55], [1.1, 0.73], [1.4, 0.79], [1.7, 1.09], [1.9, 1.27], [2.0, 1.15], [2.3, 0.9], [2.3, 0.87]], "other_bands'_tops_eV": ["1.55", "1.55", "1.59", "1.55 (unfinished)", "1.78 (unfinished)", "1.67 (unfinished)"], "moved_with_spin": false, "rise_in_the_cell's_pressure_from_start_to_top_GPa": 0.44}}, {"cell": 3, "solution_energy_eV": {"r²SCAN": 1.15, "PBEsol": 0.98, "RPBE": 1.12}, "barrier_eV": {"r²SCAN": 0.53, "PBEsol": 0.61, "RPBE": 0.52}, "top_over_the_element_eV": {"r²SCAN": 1.68, "PBEsol": 1.6, "RPBE": 1.64}, "end_over_start_eV": {"r²SCAN": -0.35, "PBEsol": -0.11, "RPBE": -0.2}, "log10_of_the_hop's_rate_per_s": {"100 °C": {"r²SCAN": 5.7, "PBEsol": 4.6, "RPBE": 5.9, "spread": 1.3}, "400 °C": {"r²SCAN": 9.2, "PBEsol": 8.5, "RPBE": 9.3, "spread": 0.8}}, "in_r²SCAN": {"start's_distance_from_the_void_Å": 0.5, "at_the_start": {"neighbours": {"Si": {"count": 2, "shortest_Å": 2.31, "mean_Å": 2.43}, "Ti": {"count": 6, "shortest_Å": 2.41, "mean_Å": 2.65}}, "charge_e": -0.65, "volume_Å³": 15.6, "moment_μB": 0.0, "atoms_near": "Si 1.76 -1.40 -0.52; Ti 0.48 2.34 -0.32; Ti -0.23 -0.18 2.50; Si -0.48 -0.91 -2.34; Ti -0.76 -2.48 -0.03; Ti -2.43 0.07 -0.99; Ti 1.71 0.59 -2.21; Ti 2.81 0.44 0.66; Si 1.27 1.81 2.11; Si -2.58 -1.03 1.37; Si -0.83 1.61 -2.62; Si -2.04 2.49 0.34; Ti 1.57 -2.54 1.87"}, "host_atoms_displaced_over_1_Å_at_the_start": {}, "rise_in_the_cell's_pressure_on_insertion_GPa": 1.21, "estimated_change_at_a_relaxed_volume_eV": {"solution_energy": -0.05, "barrier": -0.02}, "at_the_top": {"neighbours": {"Si": {"count": 3, "shortest_Å": 2.32, "mean_Å": 2.41}, "Ti": {"count": 4, "shortest_Å": 2.37, "mean_Å": 2.61}}, "charge_e": -0.42, "volume_Å³": 14.5, "moment_μB": 0.0, "atoms_near": "Si -0.90 2.07 -0.52; Ti 1.09 -0.94 1.88; Si -1.45 -1.77 0.65; Ti -1.47 -0.61 -1.88; Ti 1.71 1.46 -1.03; Si -1.07 0.42 2.24; Si 2.53 1.10 1.44; Si 0.78 -1.35 -2.70; Ti 0.37 -3.06 -0.68; Si 2.50 -1.72 -0.91; Si 0.35 0.95 -3.34; Ti 0.85 3.27 1.06"}, "moving_most_across_the_top": "the guest", "at_the_end": {"neighbours": {"Si": {"count": 3, "shortest_Å": 2.21, "mean_Å": 2.28}, "Ti": {"count": 6, "shortest_Å": 2.49, "mean_Å": 2.69}}, "charge_e": -0.87, "volume_Å³": 15.5, "moment_μB": 0.0}, "jump_Å": 2.69, "neighbours_left_behind": 5, "other_atoms_that_moved_over_1_Å": [], "band": [[0.0, 0.0], [0.5, 0.14], [0.9, 0.33], [1.5, 0.48], [2.1, 0.33], [2.4, -0.02], [2.7, -0.27], [2.7, -0.35]], "other_bands'_tops_eV": ["0.48", "0.50", "0.71 (unfinished)"], "moved_with_spin": false, "rise_in_the_cell's_pressure_from_start_to_top_GPa": 0.26}}], "run_times": ["a search for paths on the learned potential PET-MAD-S 1.6 (109 atoms): 2,529 s on 16 vCPUs (Intel Xeon).", "r²SCAN relaxations and elastic bands in our DFT code, for a guest in a void, 15 runs (109 atoms): 27 to 89 s each on one H100.", "searches for saddles and their ends with a learned potential, and not DFT, 7 runs (109 atoms): 73 to 189 s each on one shared H100.", "searches for lower electronic states, and single points in r²SCAN, PBEsol and RPBE, in our DFT code, 8 runs (108 to 109 atoms): 35 to 119 s each on one H100.", "a search for paths on the learned potential PET-MAD-S 1.6, 2 runs (109 atoms): 1,238 to 1,825 s each on 4 vCPUs (AMD EPYC).", "r²SCAN relaxation of an element's crystal in our DFT code (2 atoms): 9 s on 8 vCPUs (AMD EPYC).", "PBEsol relaxation of an element's crystal in our DFT code (2 atoms): 6 s on 8 vCPUs (AMD EPYC).", "RPBE relaxation of an element's crystal in our DFT code (2 atoms): 7 s on 8 vCPUs (AMD EPYC).", "searches for lower electronic states, and single points in r²SCAN, PBEsol and RPBE, in our DFT code, 2 runs (108 atoms): 31 to 33 s each on one H200."]}